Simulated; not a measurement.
{"formula": "Sr2CuAl", "space_group": "Amm2", "property": "electric field gradients and quadrupole couplings", "method": {"name": "r²SCAN", "program": "dft", "known_error": "In our tests on 74 crystals, 83 quadrupole couplings of various elements lay typically 10% from the measured ones, and within 25% four times in five, though small ones can be far off."}, "notes": ["The gradients are for atoms at rest. Vzz is the tensor's principal value of largest size. A coupling is the size of eQVzz/h, for the isotope's tabulated quadrupole moment Q (Stone, IAEA, INDC(NDS)-0833, 2021). A site's number counts its element's sites in the structure's order."], "caution": "Some of these results are doubtful; see the notes after them.", "structure": {"cell": {"a": 4.464, "b": 5.048, "c": 11.003}, "sites": [["Sr", "2a", 0, 0, 0], ["Sr", "2b", 0.5, 0, 0.2927], ["Cu", "2a", 0, 0, 0.6923], ["Al", "2b", 0.5, 0, 0.6041]], "relaxed_in": "r²SCAN", "starting_structure": "a calculated one from the Alexandria database"}, "values": {"sites": {"Sr1": {"Vzz_1e21_V_per_m2": -3.19, "asymmetry": 0.69, "isotope": "87Sr", "quadrupole_coupling_size_MHz": 23.5, "highest_NQR_line_MHz": 3.76}, "Sr2": {"Vzz_1e21_V_per_m2": 4.72, "asymmetry": 0.62, "isotope": "87Sr", "quadrupole_coupling_size_MHz": 34.8, "highest_NQR_line_MHz": 5.62}, "Cu": {"Vzz_1e21_V_per_m2": -3.0, "asymmetry": 0.57, "Vzz_axis": "along a", "isotope": "63Cu", "quadrupole_coupling_size_MHz": 16.0, "highest_NQR_line_MHz": 8.4}, "Al": {"Vzz_1e21_V_per_m2": -1.03, "asymmetry": 0.86, "isotope": "27Al", "quadrupole_coupling_size_MHz": 3.65, "highest_NQR_line_MHz": 0.986}}}, "ground_state": {"method": "r²SCAN", "program": "dft", "energy_above_hull_meV_per_atom": 85, "magnetic_order": "none"}, "notes_on_the_results": {"notes": ["By Löwdin's projections, Cu's d orbitals hold 9.75 electrons, and dxy + dx²−y² − (dxz + dyz)/2 − dz² is +0.05, with z along the axis of Vzz. These counts move charge from anions to cations, so they compare only between sites with like neighbours, and to about 0.03 electron. A positive imbalance makes Vzz more positive, but uneven p orbitals, which aren't counted, often outweigh it.", "At Sr1, Sr2 and Al, a coarser mesh of k-points may change the gradient by up to a quarter, or by 0.04 × 10²¹ V/m² where it is small.", "Where the asymmetry is near 1, Vzz's sign and axis say little.", "The remaining notes are on the crystal's structure and ground state.", "Another structure of this formula, one from Alexandria in space group R3m, lies 30 meV per atom below the crystal."]}, "run_times": {"this_property": ["r²SCAN single point with electric field gradients, 2 runs (4 atoms): 29 s (3,240 k-points) and 57 s (7,800 k-points) on 16 vCPUs (Intel Xeon).", "r²SCAN single point (4 atoms, 1,760 k-points): 84 s on 4 vCPUs (Intel Xeon).", "Together these used 29 vCPU-minutes."]}}